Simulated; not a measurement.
{"formula": "SrMg5Ga2", "space_group": "Immm", "property": "relaxed structure and formation energy", "method": {"name": "r²SCAN", "program": "dft", "known_error": "On alloys and other crystals with few anions or none in our tests, it missed measured formation enthalpies by 0.05 eV per atom and volumes by 1.5% on average. Its competing phases and elements may have used any of our builds. Put on one zero, their energies agreed within 0.13 meV per atom in nine of ten, but about one magnetic run in fifty ended in another state."}, "notes": ["A learned potential took the relaxation's first steps, and DFT finished it. No distortion of lower symmetry was looked for, except any that an order of spins or orbitals brings, so the crystal may be unstable against one.", "The hull is built from a list of measured and predicted phases of these elements, in the same method. Most of those were relaxed by a learned potential and then loosely by DFT, which in a few left the potential's cell as it was.", "The states at the Fermi level are averaged over about 0.1 eV.", "A label such as Mg1 counts that element's sites, in the structure's order.", "The formation energy is relative to fcc Sr (ferromagnetic in r²SCAN, unlike the real metal; the moments lower that metal by about 8 meV per Sr atom), hcp Mg and α-Ga.", "Our list of phases has no other structure of this formula, so none was compared."], "values": {"formation_energy_eV_per_atom": -0.244, "energy_above_hull_meV_per_atom": 0, "cohesive_energy_eV_per_atom": 2.25, "band_gap_eV": 0.0, "states_at_fermi_level_per_eV_per_atom": 0.38, "unenhanced_sommerfeld_coefficient_mJ_per_K2_per_mol_of_atoms": 0.88, "density_g_per_cm3": 3.01, "volume_Å3_per_atom": 24.01, "magnetic_order": "none", "dimensions_of_bonding": 3, "is_polar": false, "nearest_neighbours_Å": {"Mg–Ga": 2.73, "Sr–Ga": 3.36}, "neighbours": {"Sr": "4 Ga at 3.36 Å and 14 Mg (8 at 3.81, 4 at 3.89 and 2 at 4.11 Å)", "Mg1": "2 Ga at 2.73 Å (180° apart), 8 Mg at 3.16 Å and 2 Sr at 4.11 Å", "Mg2": "3 Ga (1 at 2.75 and 2 at 2.88 Å), 6 Mg at 3.00 to 3.34 Å and 3 Sr (2 at 3.81 and 1 at 3.89 Å)", "Ga": "7 Mg (1 at 2.73, 2 at 2.75 and 4 at 2.88 Å) and 2 Sr at 3.36 Å"}, "lowest_mixture_of_other_formulas": [{"formula": "SrMg2Ga2", "space_group": "I4/mmm", "share_of_atoms": 0.625, "formation_energy_eV_per_atom": -0.39, "structure_is_from": "OQMD"}, {"formula": "Mg", "share_of_atoms": 0.375}], "energy_above_that_mixture_meV_per_atom": 0}, "structure": {"cell": {"a": 4.436, "b": 8.226, "c": 10.525}, "sites": [["Sr", "2a", 0, 0, 0], ["Mg", "2d", 0.5, 0, 0.5], ["Mg", "8l", 0, 0.1823, 0.3413], ["Ga", "4j", 0.5, 0, 0.2403]], "relaxed_in": "r²SCAN", "before_relaxation": {"source": "a calculated one from the Alexandria database", "space_group": "Immm", "cell": {"a": 4.476, "b": 8.266, "c": 10.522}, "sites": [["Sr", "2a", 0, 0, 0], ["Mg", "2d", 0.5, 0, 0.5], ["Mg", "8l", 0, 0.1822, 0.3434], ["Ga", "4j", 0.5, 0, 0.2394]]}}, "notes_on_the_results": {"notes": ["The relaxed crystal is itself among the listed phases, one from Alexandria.", "No moments survive from a start with parallel spins."]}, "run_times": {"relaxation_and_ground_state": ["The learned potential PET-MAD, first guess at the structure, which DFT may not use (8 atoms): 9 s on 4 vCPUs (AMD EPYC).", "r²SCAN single point, 4 runs (8 atoms): from 7 s (192 k-points, light settings) to 19 s (540 k-points) on 4 vCPUs (AMD EPYC), summing to 54 s.", "r²SCAN relaxation (8 atoms, 288 k-points, 4 steps): 9 s on 16 vCPUs (AMD EPYC).", "r²SCAN single point with band energies (8 atoms, 288 k-points, bands at 192 k-points): 10 s on 16 vCPUs (AMD EPYC).", "Together these used 9.3 vCPU-minutes."]}}